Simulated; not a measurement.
{"formula": "Ca6Co3FeO12", "space_group": "C2", "property": "effective masses", "method": {"name": "r²SCAN+U without spin–orbit coupling or phonons, as the bare bands' conductivity masses, averaged over each edge's carriers at 300 K", "program": "The DFT code and BoltzTraP2 26.3.1"}, "notes": ["A carrier's mass is the harmonic mean over directions.", "The distance to the next band is the least at one k-point, among the states within 0.1 eV of the edge.", "The moments are held in their order, which a real crystal may have lost at 300 K. Another order, even of nearly the same energy, can halve or double a heavy mass.", "Values are capped at 50 mₑ. A heavier mass is only rough, and the interpolation's noise can make it far too light.", "These masses can depend strongly on the U, and with the same U two codes differed by a quarter in one of our tests. Real carriers in such a crystal may hop as small polarons, which are left out.", "The remaining notes are on the crystal's structure and ground state.", "In our tests on oxides, the gap in r²SCAN with a U missed measured ones by 0.5 eV on average, and was about as often too wide as too narrow.", "r²SCAN+U can choose the wrong magnetic order, or give one to a crystal that really has none.", "With a U, an order of the d orbitals can distort a crystal far more than it really does."], "caution": "Some of these results are doubtful; see the notes after them.", "structure": {"cell": {"a": 8.673, "b": 9.051, "c": 6.288, "beta": 93.54}, "sites": [["Ca", "2a", 0, 0, 0], ["Ca", "2b", 0, 0.2401, 0.5], ["Ca", "4c", 0.1826, 0.5542, 0.6318], ["Ca", "4c", 0.1827, 0.6835, 0.1315], ["Co", "2a", 0, 0.3641, 0], ["Co", "4c", 0.2493, 0.3704, 0.2506], ["Fe", "2b", 0, 0.8705, 0.5], ["O", "4c", 0.0592, 0.7716, 0.7901], ["O", "4c", 0.0611, 0.4708, 0.2922], ["O", "4c", 0.124, 0.0347, 0.6589], ["O", "4c", 0.1242, 0.2054, 0.1598], ["O", "4c", 0.2201, 0.4341, 0.9613], ["O", "4c", 0.2226, 0.8048, 0.4597]], "relaxed_in": "r²SCAN+U (U = 2.3 eV on Co and 2.5 eV on Fe)", "starting_structure": "a calculated one from the Materials Project"}, "values": {"electron_mass_mₑ": "over 50", "electron_masses_by_direction_mₑ": {"at 9° from c": "over 50", "at 9° from the normal to the bc plane": "over 50", "along b": "over 50"}, "electron_density_of_states_mass_mₑ": 21, "effective_density_of_conduction_states_at_300_K_per_cm3": 2.4e+21, "distance_to_the_next_conduction_band_of_its_spin_eV": 0.43, "hole_mass_mₑ": 4.1, "hole_masses_by_direction_mₑ": {"along [101]": 2.0, "at 18° from [10−1]": 5.2, "along b": 28}, "hole_density_of_states_mass_mₑ": 6.5, "effective_density_of_valence_states_at_300_K_per_cm3": 4.2e+20, "distance_to_the_next_valence_band_of_its_spin_eV": 0.04}, "ground_state": {"method": "r²SCAN+U", "program": "dft", "energy_above_hull_meV_per_atom": 11, "magnetic_order": "antiferromagnetic", "kind_of_order_is_decided_in_this_method": false}, "notes_on_the_results": {"notes": ["Electrons: 180 mₑ at 9° from c, 230 at 9° from the normal to the bc plane and 3900 along b, with a harmonic mean of 300. Their density-of-states mass, with all bands and valleys, is 21.1 mₑ. At the edge's own wavevector, the next band of its spin lies 0.45 eV higher. Among the states within 0.1 eV of the edge, that vertical distance falls to about 0.43 eV.", "The gap of these bands, 1.47 eV, is well under HSE06's, 2.63, but HSE06 can overstate the gaps of such compounds, so either may be the nearer.", "The magnetic cell is twice as large as the crystal's primitive cell. That folds the bands, so the next band can be the same one, brought from another wavevector.", "The remaining notes are on the crystal's structure and ground state.", "The crystal's relaxation began in space group R32 with 22 atoms in the primitive cell, and didn't keep that symmetry."], "on_the_method": {"known_error": "We have no test on magnets or on bands as narrow as its electrons' and holes', whose masses depend strongly on the functional and the U, and whose real carriers often hop as small polarons."}}, "run_times": {"this_property": ["r²SCAN+U single point with band energies, 7 runs (44 atoms, 72 k-points, spin-polarised): from 2.0 min (bands at 38 k-points) to 6.8 min (bands at 255 k-points) on 16 vCPUs (AMD EPYC), summing to 35 min.", "BoltzTraP2, band interpolation and Boltzmann transport (44 atoms, 24 bands, 454 irreducible k-points): 6 s on 4 vCPUs (AMD EPYC).", "Together these used 9.3 vCPU-hours."]}}